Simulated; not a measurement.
{"formula": "HfIr2Zn", "space_group": "Fm-3m", "property": "plasma frequency and Fermi velocity", "method": {"name": "r²SCAN", "program": "The DFT code and BoltzTraP2 26.3.1", "known_error": "In our tests on 28 metals, its plasma frequencies missed the measured ones by 13% in the median and were mostly too high, most of all in the magnets Fe and FeSn, at 1.7 and 2.6 times the measured."}, "notes": ["BoltzTraP2 interpolated the bands from 286 irreducible k-points. The sums over the Fermi surface are at 300 K, without spin–orbit coupling. The plasma frequency is Drude's, unscreened. All electrons are taken to have one mean free path λ, which isn't calculated. Correlations that make electrons heavier are left out."], "values": {"plasma_frequency_eV": 2.45, "rms_fermi_velocity_1e5_m_per_s": 7.01, "resistivity_times_mean_free_path_1e-16_ohm_m2": 61.1}, "structure": {"cell": {"a": 6.269}, "sites": [["Hf", "4a", 0, 0, 0], ["Ir", "8c", 0.25, 0.25, 0.25], ["Zn", "4b", 0.5, 0.5, 0.5]], "relaxed_in": "r²SCAN", "starting_structure": "a calculated one from the Materials Project"}, "ground_state": {"method": "r²SCAN", "program": "dft", "energy_above_hull_meV_per_atom": 0, "magnetic_order": "none"}, "notes_on_the_results": {"notes": ["On their own k-mesh, these sums have 0.072 states per eV and atom at the Fermi level."]}, "run_times": {"this_property": ["r²SCAN single point with band energies, 5 runs (4 atoms, 9×9×9 k-mesh): from 10 s (bands at 56 k-points) to 14 s (bands at 320 k-points) on 4 vCPUs (AMD EPYC), summing to 59 s.", "BoltzTraP2, band interpolation and Boltzmann transport, 3 runs (4 atoms, 5 bands): from 9 s (56 irreducible k-points) to 11 s (286 irreducible k-points) on 4 vCPUs (AMD EPYC), summing to 29 s.", "Together these used 5.9 vCPU-minutes."]}}